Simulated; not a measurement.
{"formula": "LiMnInCl6", "space_group": "P4_2nm", "property": "band gap", "method": {"name": "HSE06, without phonons or spin–orbit coupling", "program": "dft"}, "notes": ["Whether the gap is direct is judged in the zone of the magnetic cell, which is twice as large as the crystal's primitive cell and folds its bands.", "Excitations within a partly filled d shell can absorb light far below this gap.", "HSE06 with spin–orbit coupling isn't set up here for magnets.", "Spin–orbit coupling, which is left out, may change this gap.", "The remaining notes are on the crystal's structure and ground state.", "r²SCAN+U can choose the wrong magnetic order, or give one to a crystal that really has none."], "values": {"band_gap_eV": 4.01, "gap_type": "indirect, but nearly direct", "least_direct_gap_eV": 4.03, "band_gap_with_spin_orbit_eV": null, "sizes_of_the_largest_moments_within_atomic_spheres_μB": {"Mn": 4.5}}, "structure": {"cell": {"a": 6.051, "c": 11.29}, "sites": [["Li", "2a", 0, 0, 0], ["Mn", "2a", 0, 0, 0.3312], ["In", "2a", 0, 0, 0.6675], ["Cl", "4c", 0.1951, 0.1951, 0.5001], ["Cl", "4c", 0.1995, 0.1995, 0.1664], ["Cl", "4c", 0.1974, 0.1974, 0.8328]], "relaxed_in": "r²SCAN+U (U = 1.7 eV on Mn)", "starting_structure": "a calculated one from the Alexandria database"}, "ground_state": {"method": "r²SCAN+U", "program": "dft", "energy_above_hull_meV_per_atom": 22, "band_gap_eV": 3.27, "magnetic_order": "antiferromagnetic"}, "notes_on_the_results": {"on_the_method": {"known_error": "We have no test on such salts of divalent manganese, and in our tests on ten ionic halides without moments, to which it gave 4 to 6 eV, HSE06 was 1.1 to 2.6 eV narrower than the measured band gap."}}, "run_times": {"this_property": ["HSE06 single point with band energies (36 atoms, 12 k-points, bands at 9 k-points, spin-polarised): 4.7 min on 32 vCPUs (Intel Xeon)."]}}